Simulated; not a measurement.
{"formula": "GaAl2As3", "space_group": "Cc", "property": "dielectric response", "method": {"name": "r²SCAN perturbation theory, at 0 K", "program": "dft", "known_error": "In our tests against measurements, in r²SCAN, electronic permittivities of main-group and closed-shell compounds were typically 4% too high (65 crystals), and static ones under 20 were 4% off (85, mostly measured at room temperature)."}, "notes": ["The indices and the reflectance, at normal incidence, hold well below the gap and above the vibrations, and the polarisability is by Clausius and Mossotti's relation. A single permittivity is a mean over directions, and the single index and the reflectance follow from the mean electronic permittivity. The principal indices are listed lowest first, and the birefringence is their spread.", "Tensors have x along a and y in the plane of a and b, and a Born tensor is that of the atom at its site's listed position, with a row for each direction of the field. An element's sites are numbered in the structure's order.", "The listed frequencies are harmonic, at Γ and transverse, with each degenerate set given once. Stability away from Γ wasn't calculated.", "The static permittivity is for a cell that keeps its shape, so it leaves out any part from a piezoelectric strain.", "The remaining notes are on the crystal's structure and ground state.", "The gap in r²SCAN is typically 20 to 30% too narrow, by our tests."], "caution": "Some of these results are doubtful; see the notes after them.", "structure": {"cell": {"a": 6.948, "b": 12.043, "c": 6.948, "beta": 109.41}, "sites": [["Ga", "4a", 0, 0.0831, 0], ["Al", "4a", 0.0001, 0.2499, 0.4999], ["Al", "4a", 0.4993, 0.0834, 0.4999], ["As", "4a", 0.3745, 0.4166, 0.1248], ["As", "4a", 0.3749, 0.2501, 0.6251], ["As", "4a", 0.3752, 0.0834, 0.125]], "relaxed_in": "r²SCAN", "starting_structure": "a calculated one from the Alexandria database"}, "values": {"static_permittivity": 11.2, "electronic_permittivity": 9.15, "ionic_permittivity": 2.02, "refractive_index": 3.02, "principal_refractive_indices": [3.024, 3.024, 3.027], "birefringence": 0.004, "reflectance_below_the_gap": 0.253, "electronic_polarisability_Å3_per_formula_unit": 23.9, "static_permittivity_tensor": [[11.2, 0, 0], [0, 11.2, 0], [0, 0, 11.2]], "electronic_permittivity_tensor": [[9.15, 0, 0.01], [0, 9.14, 0], [0.01, 0, 9.16]], "born_charges_e": [{"site": "Ga", "mean": 2.24, "tensor": [[2.24, 0.01, -0.01], [0.01, 2.22, 0.09], [-0.01, -0.1, 2.24]]}, {"site": "Al1", "mean": 2.13, "tensor": [[2.14, -0.1, -0.03], [0.17, 2.13, 0.12], [-0.04, -0.14, 2.12]]}, {"site": "Al2", "mean": 2.13, "tensor": [[2.11, 0.12, 0.06], [-0.15, 2.16, -0.01], [0.07, 0.02, 2.12]]}, {"site": "As1", "mean": -2.12, "tensor": [[-2.17, 0.06, -0.05], [0.06, -2.11, -0.03], [-0.01, -0.07, -2.09]]}, {"site": "As2", "mean": -2.18, "tensor": [[-2.2, 0.05, 0.02], [0.07, -2.16, 0.01], [0.02, -0.06, -2.19]]}, {"site": "As3", "mean": -2.19, "tensor": [[-2.12, -0.01, 0.01], [0.01, -2.24, 0.02], [-0.04, -0.01, -2.21]]}], "infrared_active_frequencies_cm-1": [71, 72, 93, 97, 105, 113, 129, 132, 139, 141, 193, 195, 198, 198, 214, 237, 238, 240, 244, 246, 252, 335, 338, 338, 341, 342, 346, 352, 352, 357, 358, 361, 364], "permittivity_that_each_adds": [0.0, 0.0, 0.0, 0.01, 0.02, 0.0, 0.03, 0.01, 0.01, 0.0, 0.0, 0.0, 0.0, 0.0, 0.0, 0.09, 0.04, 0.09, 0.0, 0.11, 0.15, 0.0, 0.03, 0.0, 0.01, 0.0, 0.07, 0.02, 0.09, 0.48, 0.44, 0.3, 0.0], "other_optical_frequencies_cm-1": [], "highest_polar_longitudinal_frequency_cm-1": 386}, "ground_state": {"method": "r²SCAN", "program": "dft", "energy_above_hull_meV_per_atom": 3, "magnetic_order": "none"}, "notes_on_the_results": {"notes": ["The k-mesh may be coarse for the vibrations. It wasn't refined further, since a small error in their forces would change the static permittivity by under 4%.", "Of the 2.02 that the ions add to the mean permittivity, 0.48 comes from the vibration at 357 cm⁻¹ (kinetic energy 76% Al and 24% As), 0.44 from that at 358 cm⁻¹ (76% Al and 24% As) and 0.30 from that at 361 cm⁻¹ (80% Al and 20% As). The lowest vibration that adds 0.1 or more is at 246 cm⁻¹ (50% As and 48% Ga), and adds 0.11. The polar vibrations' mean frequency, weighted by what each adds and taken over inverse squares, is 315 cm⁻¹. That leaves out those under 237 cm⁻¹, which together add only 0.09.", "The lowest optical vibration's kinetic energy is 60% As, 29% Ga and 11% Al, and the highest one's 92% Al."]}, "run_times": {"this_property": ["r²SCAN DFPT Γ-point phonons, permittivity and Born charges with their ground state (12 atoms, 4×4×4 k-mesh, 6×6×6 k-mesh for the density and further k-points of its own for the field's response): 83 s on 16 vCPUs (AMD EPYC)."]}}